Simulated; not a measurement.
{"formula": "CuRh(SO4)2", "space_group": "C2/m", "property": "orbital make-up of the electronic states", "method": {"name": "r²SCAN, with Löwdin's projections of the states", "program": "our DFT code", "known_error": "In our tests on 61 crystals, our DFT code and VASP agreed within 0.05 eV on a centre and 1 point on a share nine times in ten, but another choice of orbitals often changes a share by 10 to 60% of itself, and typically moves a centre by 0.1 eV, or by 0.3 for an early metal's d and 0.7 for a metal's p."}, "notes": ["Our DFT code projects the states on free atoms' orbitals, made orthogonal by Löwdin's method, and our own script averages over energy, so counts and shares are approximate.", "A shell's centre is the mean energy of the middle 80% of its filled states, over all its element's atoms, and its marks are the means around their 10% and 90% points. Its count includes its share of the bonds, so a formally empty shell has one too.", "Energies are from the Fermi level, and states are counted down to −12 eV. A shell may have gaps between its marks, so its centre is a mean and needn't be a level. Weight in a distant band can pull a mark far out, and the centre too.", "Densities of states are of both spins, and are converged to about 5%, except beside narrow peaks and in dips. Those at the Fermi level are averaged over about 0.1 eV, so beside a steep edge they take in its tail.", "The rest of the states lies in shells that aren't named, such as most elements' outer s, or in no orbital, as between the atoms. Most metals' empty p shells aren't projected on, so their neighbours' counts and shares take in part of that weight.", "The remaining notes are on the crystal's structure and ground state.", "r²SCAN binds monovalent Cu in oxides too weakly against divalent Cu and the metal, by about 0.1 eV for each Cu atom in our test against measurement. So it makes Cu₂O unstable against CuO and Cu, though the real one is stable.", "Without a U, r²SCAN can turn an insulating oxide or halide with moments into a metal.", "r²SCAN can give a metal moments that are too large, or that the real one lacks, and can choose the wrong order."], "caution": "Some of these results are doubtful; see the notes after them.", "structure": {"cell": {"a": 7.917, "b": 5.244, "c": 6.67, "beta": 92.64}, "sites": [["Cu", "2a", 0, 0, 0], ["Rh", "2c", 0, 0, 0.5], ["S", "4i", 0.3461, 0, 0.2664], ["O", "4i", 0.241, 0, 0.0817], ["O", "4i", 0.2524, 0, 0.4526], ["O", "8j", 0.0417, 0.268, 0.7323]], "relaxed_in": "r²SCAN", "starting_structure": "a calculated one, made by putting other elements into a structure from the Materials Project or the Crystallography Open Database and relaxing it with the learned potential PET-OMat"}, "values": {"filled_shells": {"Cu 3d": {"electrons_per_atom": 9.6, "centre_eV": -1.36, "lower_mark_eV": -3.1, "upper_mark_eV": -0.7}, "Rh 4d": {"electrons_per_atom": 7.3, "centre_eV": -2.92, "lower_mark_eV": -7.3, "upper_mark_eV": -1.4}, "S 3p": {"electrons_per_atom": 1.2, "centre_eV": -9.1, "lower_mark_eV": -10.0, "upper_mark_eV": -5.2}, "O 2p": {"electrons_per_atom": 4.6, "centre_eV": -5.82, "lower_mark_eV": -9.5, "upper_mark_eV": -3.2}}, "states_at_the_fermi_level_per_eV_per_atom": 0.086, "mean_states_per_eV_per_atom_in_ranges_from_the_fermi_level": {"−1.5 to 0 eV": 0.44, "−0.3 to 0 eV": 0.2, "0 to 0.3 eV": 0.14, "0 to 1.5 eV": 0.22}, "shares_at_the_fermi_level_percent": {"Cu 3d": 63, "Rh 4d": 14, "O 2p": 14, "S 3p": 1, "the rest": 7}, "states_at_the_fermi_level_per_eV_per_atom_of_its_element": {"Cu 3d": 0.64, "Rh 4d": 0.15, "S 3p": 0.007, "O 2p": 0.018}}, "ground_state": {"method": "r²SCAN", "program": "our DFT code", "energy_above_hull_meV_per_atom": 40, "magnetic_order": "ferrimagnetic", "kind_of_order_is_decided_in_this_method": false}, "notes_on_the_results": {"notes": ["What a shell has below the lowest energy that is counted, as in the 2s bands of N, O and F, is left out, so its count can be short. That limit may run through a band here, so the marks and centres of S 3p may depend on it.", "Within 1.5 eV of the Fermi level the density of states, per eV and atom and averaged over about 0.1 eV, is highest (1.31) at the lower end of that range. Within 1.5 eV of the Fermi level it is lowest (0.022) at the upper end of that range."]}, "run_times": {"this_property": ["Our DFT code, r²SCAN single point with density of states (12 atoms, 384 k-points, 2,250-point k-mesh for the density of states, spin-polarised): 72 s on 16 vCPUs (AMD EPYC)."]}}